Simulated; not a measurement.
{"formula": "In3CrO6", "space_group": "R-3", "property": "phonon spectrum", "method": {"name": "harmonic phonons by finite displacements in r²SCAN+U", "program": "The DFT code for the forces and phonopy 4.13 for the interpolation, with our own scripts for the force constants and sums", "known_error": "In our tests of r²SCAN on magnetic insulators, mostly with a U, the highest optical frequency at Γ, without any longitudinal shift, was typically 1% from the measured one and at worst 35% (17 crystals), and the entropy, which lacks the spins' part, up to 22% too low (4)."}, "notes": ["The force constants are from frozen waves at 4 distinct wavevectors, on a superlattice that is at least 12 Å across.", "The LO–TO splitting is from Born charges and ε∞ found by perturbation theory with PBEsol+U, on the crystal as relaxed in PBEsol+U, with a U of 2.8 eV on Cr, so the longitudinal modes and the highest frequency are less sure than the rest.", "The sums over the modes are given whether or not the crystal survives to each temperature, and leave out anharmonicity, thermal expansion and the spins' part.", "The forces are those of its calculated ferrimagnetic order at 0 K.", "An instability between the calculated wavevectors could be missed, as could a weak one to a uniform strain.", "The Debye temperature is that of a Debye spectrum with the same mean frequency, and can lie far from the usual one, which rests on the sound waves.", "The dispersion's lines are in the reciprocal axes of the conventional cell, and run from Γ up to the wave that doubles the primitive cell. A point with * is interpolated, which is least sure for the lowest branches, and can make a real mode imaginary. At ζ = 0 the longitudinal modes have their shift for that direction.", "Wavevectors q are in the reciprocal axes of the conventional cell.", "The remaining notes are on the crystal's structure and ground state.", "In our tests on oxides, the gap in r²SCAN with a U missed measured ones by 0.5 eV on average, and was about as often too wide as too narrow.", "r²SCAN+U can choose the wrong magnetic order, or give one to a crystal that really has none."], "caution": "The crystal's structure or ground state is in some doubt; see the notes after the results.", "values": {"has_imaginary_modes": false, "highest_frequency_cm-1": 671, "optical_frequencies_at_gamma_cm-1": [111, 111, 116, 135, 140, 140, 150, 159, 159, 175, 178, 178, 211, 238, 238, 261, 268, 268, 286, 286, 287, 292, 292, 315, 329, 329, 336, 336, 348, 372, 386, 386, 394, 412, 416, 416, 416, 416, 433, 457, 459, 477, 477, 509, 509, 524, 524, 526, 564, 564, 589, 590, 590, 608, 608, 642, 668], "frequencies_at_zone_boundary_cm-1": {"q = (1/2, 0, 1/2)": [75, 81, 84, 92, 125, 125, 132, 139, 148, 151, 153, 155, 157, 162, 186, 187, 221, 227, 265, 270, 275, 277, 284, 292, 294, 295, 316, 326, 335, 337, 358, 361, 363, 370, 378, 395, 409, 413, 417, 425, 436, 437, 457, 479, 490, 493, 515, 518, 524, 532, 562, 565, 568, 576, 599, 601, 624, 635, 652, 669], "q = (0, 1/2, 1)": [92, 102, 108, 109, 111, 117, 117, 120, 139, 147, 157, 162, 175, 183, 190, 196, 199, 220, 252, 259, 272, 277, 281, 289, 294, 301, 308, 332, 340, 343, 348, 348, 360, 373, 387, 398, 399, 408, 410, 425, 441, 451, 471, 474, 480, 501, 503, 512, 530, 546, 555, 559, 575, 586, 596, 601, 626, 642, 650, 670], "q = (0, 0, 3/2)": [98, 98, 102, 102, 112, 130, 130, 130, 143, 156, 156, 163, 163, 170, 190, 198, 198, 222, 261, 261, 263, 268, 290, 290, 293, 309, 309, 317, 317, 321, 368, 368, 372, 372, 383, 403, 403, 403, 421, 421, 421, 440, 454, 488, 488, 495, 495, 510, 540, 540, 559, 559, 577, 606, 611, 611, 615, 615, 659, 671]}, "dispersion_cm-1": {"(ζ, 0, 0)": {"ζ = 0": [0, 0, 0, 111, 111, 116, 135, 140, 140, 150, 159, 159, 175, 178, 178, 211, 238, 238, 261, 268, 276, 286, 287, 292, 292, 302, 315, 329, 329, 336, 336, 348, 372, 386, 391, 394, 412, 416, 416, 416, 433, 454, 457, 459, 477, 509, 509, 513, 524, 526, 563, 563, 564, 589, 590, 608, 608, 635, 642, 668], "ζ = 3/4*": [89, 92, 95, 106, 116, 123, 130, 136, 144, 148, 155, 161, 169, 176, 178, 196, 206, 215, 260, 263, 268, 277, 284, 289, 292, 303, 314, 322, 330, 340, 353, 363, 365, 380, 387, 391, 399, 407, 419, 424, 437, 449, 459, 480, 483, 495, 503, 506, 534, 537, 558, 564, 575, 590, 598, 607, 620, 631, 655, 670], "ζ = 3/2": [92, 102, 108, 109, 111, 117, 117, 120, 139, 147, 157, 162, 175, 183, 190, 196, 199, 220, 252, 259, 272, 277, 281, 289, 294, 301, 308, 332, 340, 343, 348, 348, 360, 373, 387, 398, 399, 408, 410, 425, 441, 451, 471, 474, 480, 501, 503, 512, 530, 546, 555, 559, 575, 586, 596, 601, 626, 642, 650, 670]}, "(ζ, ζ, 0)": {"ζ = 0": [0, 0, 0, 111, 111, 116, 135, 140, 140, 150, 159, 159, 175, 178, 178, 211, 238, 238, 261, 268, 276, 286, 287, 292, 292, 302, 315, 329, 329, 336, 336, 348, 372, 386, 391, 394, 412, 416, 416, 416, 433, 454, 457, 459, 477, 509, 509, 513, 524, 526, 563, 563, 564, 589, 590, 608, 608, 635, 642, 668], "ζ = 1/3*": [74, 82, 105, 110, 115, 118, 125, 130, 141, 151, 151, 154, 166, 176, 185, 205, 211, 216, 258, 266, 273, 280, 283, 287, 290, 300, 311, 329, 340, 341, 345, 358, 364, 372, 378, 396, 400, 413, 415, 424, 434, 450, 467, 476, 479, 504, 506, 513, 529, 540, 555, 564, 575, 581, 591, 604, 625, 639, 649, 669], "ζ = 1/2": [92, 102, 108, 109, 111, 117, 117, 120, 139, 147, 157, 162, 175, 183, 190, 196, 199, 220, 252, 259, 272, 277, 281, 289, 294, 301, 308, 332, 340, 343, 348, 348, 360, 373, 387, 398, 399, 408, 410, 425, 441, 451, 471, 474, 480, 501, 503, 512, 530, 546, 555, 559, 575, 586, 596, 601, 626, 642, 650, 670]}, "(0, 0, ζ)": {"ζ = 0": [0, 0, 0, 111, 111, 117, 135, 140, 140, 150, 159, 159, 176, 178, 178, 211, 238, 238, 267, 268, 268, 286, 286, 292, 292, 304, 315, 329, 329, 336, 336, 348, 372, 386, 386, 402, 412, 416, 416, 416, 416, 433, 459, 477, 477, 503, 509, 509, 524, 524, 563, 563, 563, 590, 590, 608, 608, 642, 644, 668], "ζ = 3/4*": [69, 69, 115, 115, 117, 125, 135, 135, 141, 153, 153, 154, 168, 168, 170, 211, 216, 216, 262, 262, 266, 285, 287, 287, 298, 313, 313, 323, 323, 339, 356, 356, 379, 379, 384, 394, 401, 401, 427, 427, 432, 447, 469, 479, 479, 485, 504, 504, 533, 533, 564, 564, 571, 591, 591, 619, 619, 621, 655, 670], "ζ = 3/2": [98, 98, 102, 102, 112, 130, 130, 130, 143, 156, 156, 163, 163, 170, 190, 198, 198, 222, 261, 261, 263, 268, 290, 290, 293, 309, 309, 317, 317, 321, 368, 368, 372, 372, 383, 403, 403, 403, 421, 421, 421, 440, 454, 488, 488, 495, 495, 510, 540, 540, 559, 559, 577, 606, 611, 611, 615, 615, 659, 671]}}, "density_of_states": {"bin_width_cm-1": 40, "percent_of_modes": [0, 2, 7, 10, 7, 4, 6, 9, 8, 7, 8, 4, 7, 5, 7, 5, 3]}, "mean_frequency_cm-1": 350, "mean_frequency_by_element_cm-1": {"In": 176, "Cr": 321, "O": 442}, "debye_temperature_of_the_mean_frequency_K": 671, "widest_gap_cm-1": 14, "branch_groups": [{"branches": 18, "range_cm-1": [0, 238], "kinetic_energy_percent": {"In": 85}}, {"branches": 41, "range_cm-1": [252, 659], "kinetic_energy_percent": {"O": 81, "Cr": 12}}, {"branches": 1, "range_cm-1": [668, 671], "kinetic_energy_percent": {"O": 98}}], "zero_point_energy_meV_per_atom": 65.1, "vibrational_free_energy_meV_per_atom": {"50 K": 65, "100 K": 64, "200 K": 55, "298 K": 40, "600 K": -45, "1000 K": -213}, "vibrational_entropy_J_per_K_mol_atoms": {"50 K": 1.0, "100 K": 4.2, "200 K": 11.9, "298 K": 18.8, "600 K": 33.9, "1000 K": 46.1}, "isochoric_heat_capacity_J_per_K_mol_atoms": {"50 K": 2.5, "100 K": 7.3, "200 K": 15.2, "298 K": 19.3, "600 K": 23.3, "1000 K": 24.3}, "isochoric_specific_heat_at_298_K_J_per_g_K": 0.392, "mean_on_site_force_constant_N_per_m": {"In": 262, "Cr": 365, "O": 200}, "rms_displacement_along_one_axis_at_298_K_Å": {"In": 0.062, "Cr": 0.058, "O": 0.073}, "rms_displacement_along_one_axis_at_0_K_Å": {"In": 0.032, "Cr": 0.035, "O": 0.053}, "rms_displacement_by_axis_at_298_K_Å": {"In": {"c": 0.064, "perpendicular to c": 0.061}, "Cr": {"c": 0.059, "perpendicular to c": 0.057}, "O": {"c": 0.075, "perpendicular to c": 0.072}}}, "structure": {"cell": {"a": 8.954, "c": 10.575}, "sites": [["In", "18f", 0.0421, 0.2667, 0.2069], ["Cr", "3a", 0, 0, 0], ["Cr", "3b", 0, 0, 0.5], ["O", "18f", 0.0245, 0.2046, 0.4031], ["O", "18f", 0.0269, 0.185, 0.8823]], "relaxed_in": "r²SCAN+U (U = 1 eV on Cr)", "starting_structure": "a calculated one from the Alexandria database"}, "ground_state": {"method": "r²SCAN+U", "program": "dft", "energy_above_hull_meV_per_atom": 13, "magnetic_order": "ferrimagnetic", "kind_of_order_is_decided_in_this_method": false}, "notes_on_the_results": {"notes": ["The optical frequencies at Γ are without the shift of the longitudinal modes, which takes none above the highest.", "The zone's boundary is listed only where a wave doubles the cell. The softest mode there has 78% of its kinetic energy on In and 14% on O.", "The remaining notes are on the crystal's structure and ground state.", "The magnetic order is undecided, since the lowest states are too close to rank with confidence. Its opposed Cr moments are equal, as in an antiferromagnet, and it counts as ferrimagnetic only because no symmetry relates their sites."]}, "run_times": {"this_property": ["r²SCAN+U single point, 96 runs (spin-polarised): from 11 s (20 atoms, 128 k-points) to 96 s (40 atoms, 64 k-points) on 16 vCPUs (AMD EPYC), summing to 94 min.", "PBEsol+U single point (20 atoms, 54 k-points, spin-polarised): 12 s on 4 vCPUs (AMD EPYC).", "PBEsol+U single point (20 atoms, 196 k-points, spin-polarised): 14 s on 16 vCPUs (AMD EPYC).", "PBEsol+U relaxation (20 atoms, 54 k-points, spin-polarised, 4 steps): 9 s on 16 vCPUs (AMD EPYC).", "PBEsol+U single point with band energies, 2 runs (20 atoms, 196 k-points, spin-polarised): 12 s (bands at 6 k-points) and 21 s (bands at 62 k-points) on 16 vCPUs (AMD EPYC).", "PBEsol+U DFPT permittivity and Born charges with their ground state (20 atoms, 54 k-points, further k-points of its own for the field's response, spin-polarised): 48 s on 16 vCPUs (AMD EPYC).", "phonopy, phonon spectrum and thermal properties from given force constants (20 atoms): 10 s on 4 vCPUs (Intel Xeon).", "phonopy, phonon density of states from given force constants (20 atoms): 4 s on 4 vCPUs (Intel Xeon).", "phonopy, phonon dispersion from given force constants (20 atoms): 2 s on 4 vCPUs (Intel Xeon).", "Together these used 25 vCPU-hours."]}}